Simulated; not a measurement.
{"formula": "Ru2TiSi", "space_group": "Fm-3m", "property": "formation and cohesive energy", "units": {"formation energy": "eV per atom", "cohesive energy": "eV per atom"}, "notes": ["These energies are for 0 K, without zero-point motion, and without spin–orbit coupling unless their method names it.", "The starting structure is a calculated one from the Materials Cloud three-dimensional crystals database, as copied in the data set Massive Atomic Diversity, with 4 atoms in the primitive cell.", "A method without structure_from relaxed the crystal itself. Its time sums all of its runs on this crystal, with any search of magnetic orders. A method with structure_from starts from that ground state, whose runs its time leaves out, and so does one with relaxed_again_from, which then relaxes the crystal by its own method. Runs on elements and free atoms, which many crystals share, are mostly left out too. Machines differ, so like runs' times can differ severalfold. K-points are counted before symmetry."], "calculated": {"learned potentials": [{"method": "MACE-MPA-0 (a learned potential that was trained on PBE), at its own relaxed structure and not DFT's", "program": "UPET 0.3.1; MACE 0.3.16; ASE 3.30", "values": {"formation energy": -0.881}, "vCPU_hours": 0.24, "longest_run": "The learned potentials MACE-MPA-0, PET-MAD, PET-OMat and PET-OMATPES, relaxation in each (2 atoms): 41 s on 4 vCPUs (AMD EPYC)", "time_is_shared_with": ["PET-MAD", "PET-OMATPES", "PET-OMat"]}, {"method": "PET-MAD (a learned potential that was trained on r²SCAN), at its own relaxed structure and not DFT's", "program": "UPET 0.3.1; MACE 0.3.16; ASE 3.30", "values": {"formation energy": -0.975}, "vCPU_hours": 0.24, "longest_run": "The learned potentials MACE-MPA-0, PET-MAD, PET-OMat and PET-OMATPES, relaxation in each (2 atoms): 41 s on 4 vCPUs (AMD EPYC)", "time_is_shared_with": ["PET-OMATPES", "PET-OMat", "MACE-MPA-0"]}, {"method": "PET-OMat (a learned potential that was trained on PBE), at its own relaxed structure and not DFT's", "program": "UPET 0.3.1; MACE 0.3.16; ASE 3.30", "values": {"formation energy": -0.871}, "vCPU_hours": 0.24, "longest_run": "The learned potentials MACE-MPA-0, PET-MAD, PET-OMat and PET-OMATPES, relaxation in each (2 atoms): 41 s on 4 vCPUs (AMD EPYC)", "time_is_shared_with": ["PET-MAD", "PET-OMATPES", "MACE-MPA-0"]}, {"method": "PET-OMATPES (a learned potential that was trained on r²SCAN), at its own relaxed structure and not DFT's", "program": "UPET 0.3.1; MACE 0.3.16; ASE 3.30", "values": {"formation energy": -0.954}, "vCPU_hours": 0.24, "longest_run": "The learned potentials MACE-MPA-0, PET-MAD, PET-OMat and PET-OMATPES, relaxation in each (2 atoms): 41 s on 4 vCPUs (AMD EPYC)", "time_is_shared_with": ["PET-MAD", "PET-OMat", "MACE-MPA-0"]}], "the local density approximation": [{"method": "LDA", "program": "our DFT code", "notes": ["Its PAW files were made for PBE, and in tests two programs' LDA formation energies typically differed by 0.01 eV per atom, and by 0.02 in oxides."], "values": {"formation energy": -0.918}, "vCPU_hours": 0.048, "longest_run": "Our DFT code, LDA relaxation (4 atoms, 16×16×16 k-mesh, 4 steps): 5 s on 4 vCPUs (AMD EPYC)"}], "GGAs": [{"method": "AM05", "program": "VASP 6.6.1", "values": {"formation energy": -0.936}}, {"method": "BLYP", "program": "our DFT code", "values": {"formation energy": -0.732}, "vCPU_hours": 0.051, "longest_run": "Our DFT code, BLYP relaxation (4 atoms, 16×16×16 k-mesh, 4 steps): 7 s on 4 vCPUs (AMD EPYC)"}, {"method": "PBE", "program": "VASP 6.6.1", "values": {"formation energy": -0.872}}, {"method": "PBE", "program": "our DFT code", "values": {"formation energy": -0.872}, "vCPU_hours": 0.044, "longest_run": "Our DFT code, PBE relaxation (4 atoms, 16×16×16 k-mesh, 4 steps): 5 s on 4 vCPUs (AMD EPYC)"}, {"method": "PBEsol", "program": "our DFT code", "values": {"formation energy": -0.917}, "vCPU_hours": 0.051, "longest_run": "Our DFT code, PBEsol relaxation (4 atoms, 16×16×16 k-mesh, 4 steps): 7 s on 4 vCPUs (AMD EPYC)"}, {"method": "PBEsol", "program": "VASP 6.6.1", "values": {"formation energy": -0.918}}, {"method": "revPBE", "program": "our DFT code", "values": {"formation energy": -0.859}, "vCPU_hours": 0.048, "longest_run": "Our DFT code, revPBE relaxation (4 atoms, 16×16×16 k-mesh, 4 steps): 6 s on 4 vCPUs (AMD EPYC)"}, {"method": "RPBE", "program": "our DFT code", "values": {"formation energy": -0.853}, "vCPU_hours": 0.05, "longest_run": "Our DFT code, RPBE relaxation (4 atoms, 16×16×16 k-mesh, 4 steps): 7 s on 4 vCPUs (AMD EPYC)"}], "GGAs with dispersion forces": [{"method": "BEEF-vdW", "program": "VASP 6.6.1", "values": {"formation energy": -0.882}}, {"method": "optB86b-vdW", "program": "VASP 6.6.1", "values": {"formation energy": -0.873}}, {"method": "optB88-vdW", "program": "VASP 6.6.1", "values": {"formation energy": -0.826}}, {"method": "PBE+D3", "program": "our DFT code", "values": {"formation energy": -0.948}, "vCPU_hours": 0.048, "longest_run": "Our DFT code, PBE+D3 relaxation (4 atoms, 16×16×16 k-mesh, 4 steps): 5 s on 4 vCPUs (AMD EPYC)"}, {"method": "rev-vdW-DF2", "program": "VASP 6.6.1", "values": {"formation energy": -0.868}}, {"method": "revPBE+D3", "program": "our DFT code", "values": {"formation energy": -1.011}, "vCPU_hours": 0.049, "longest_run": "Our DFT code, revPBE+D3 relaxation (4 atoms, 16×16×16 k-mesh, 4 steps): 5 s on 4 vCPUs (AMD EPYC)"}, {"method": "rVV10", "program": "VASP 6.6.1", "values": {"formation energy": -0.805}}, {"method": "vdW-DF-cx", "program": "VASP 6.6.1", "values": {"formation energy": -0.899}}, {"method": "vdW-DF2", "program": "VASP 6.6.1", "values": {"formation energy": -0.685}}, {"method": "vdW-DF3-opt2", "program": "VASP 6.6.1", "values": {"formation energy": -0.872}}, {"method": "BEEF-vdW, with its ensemble's spread", "program": "VASP 6.6.1", "relaxed_again_from": "r²SCAN", "uncertainty_of_the_calculation": {"formation energy": 0.1}, "values": {"formation energy": -0.882}}], "meta-GGAs": [{"method": "LAK", "program": "VASP 6.6.1", "values": {"formation energy": -0.974}, "notes_on_the_results": {"notes": ["Its formation energy is from hcp Ru (space group P6_3/mmc), ω-Ti (space group P6/mmm, ferrimagnetic in LAK, unlike the real metal; LAK puts this form 16 meV per atom lower than hcp Ti) and Si (space group Fd-3m)."]}}, {"method": "MS2", "program": "VASP 6.6.1", "values": {"formation energy": -0.923}}, {"method": "OFR2", "program": "VASP 6.6.1", "notes": ["In our tests this functional took one or more elements, which it isn't run on, to energies that seem too low by over 0.1 eV per atom. A compound could do the same."], "values": {"formation energy": -0.891}}, {"method": "revTPSS", "program": "VASP 6.6.1", "notes": ["In our tests this functional took one or more elements, which it isn't run on, to energies that seem too low by over 0.1 eV per atom. A compound could do the same."], "values": {"formation energy": -0.962}}, {"method": "r²SCAN", "program": "our DFT code", "values": {"formation energy": -0.968, "cohesive energy": 6.45}, "vCPU_hours": 0.058, "longest_run": "Our DFT code, r²SCAN single point (4 atoms, 6×6×6 k-mesh, spin-polarised, light settings): 8 s on 4 vCPUs (AMD EPYC 7R43)", "notes_on_the_results": {"notes": ["Its formation energy is from hcp Ru (space group P6_3/mmc), ω-Ti (space group P6/mmm, lower in r²SCAN than its usual form) and Si (space group Fd-3m)."]}}, {"method": "r²SCAN", "program": "VASP 6.6.1", "values": {"formation energy": -0.966, "cohesive energy": 6.44}, "notes_on_the_results": {"notes": ["Its formation energy is from hcp Ru (space group P6_3/mmc), ω-Ti (space group P6/mmm, lower in r²SCAN than its usual form) and Si (space group Fd-3m)."]}}, {"method": "r²SCAN", "program": "ABINIT 10.8.3", "values": {"formation energy": -0.961}, "notes_on_the_results": {"notes": ["Its formation energy is from hcp Ru (space group P6_3/mmc), ω-Ti (space group P6/mmm, lower in r²SCAN than its usual form) and Si (space group Fd-3m)."]}}, {"method": "r²SCAN+D3", "program": "our DFT code", "values": {"formation energy": -1.006}, "vCPU_hours": 0.05, "longest_run": "Our DFT code, r²SCAN+D3 relaxation (4 atoms, 16×16×16 k-mesh, 4 steps): 6 s on 4 vCPUs (AMD EPYC)"}, {"method": "r²SCAN+D4", "program": "our DFT code", "values": {"formation energy": -0.988}, "vCPU_hours": 0.046, "longest_run": "Our DFT code, r²SCAN+D4 relaxation (4 atoms, 16×16×16 k-mesh, 4 steps): 6 s on 4 vCPUs (AMD EPYC)"}, {"method": "r²SCAN+rVV10", "program": "our DFT code", "values": {"formation energy": -0.976, "cohesive energy": 6.76}, "vCPU_hours": 0.06, "longest_run": "Our DFT code, r²SCAN+rVV10 relaxation (4 atoms, 16×16×16 k-mesh, 4 steps): 4 s on 16 vCPUs (AMD EPYC)", "notes_on_the_results": {"notes": ["Its formation energy is from hcp Ru (space group P6_3/mmc), ω-Ti (space group P6/mmm, lower in r²SCAN+rVV10 than its usual form) and Si (space group Fd-3m)."]}}, {"method": "r²SCAN-L", "program": "VASP 6.6.1", "notes": ["In our tests this functional took one or more elements, which it isn't run on, to energies that seem too low by over 0.1 eV per atom. A compound could do the same."], "values": {"formation energy": -0.848}}, {"method": "SCAN", "program": "VASP 6.6.1", "values": {"formation energy": -1.038}, "notes_on_the_results": {"notes": ["Its formation energy is from hcp Ru (space group P6_3/mmc), ω-Ti (space group P6/mmm, ferrimagnetic in SCAN, unlike the real metal; SCAN puts this form 27 meV per atom lower than hcp Ti) and Si (space group Fd-3m)."]}}], "hybrid functionals": [{"method": "B3LYP", "program": "our DFT code", "values": {}, "vCPU_hours": 0.26, "longest_run": "Our DFT code, B3LYP single point with band energies (4 atoms, 7×7×7 k-mesh, bands at 1 k-point): 13 s on 16 vCPUs (AMD EPYC)"}, {"method": "HSE06", "program": "our DFT code", "values": {"formation energy": -1.175}, "vCPU_hours": 0.27, "longest_run": "Our DFT code, HSE06 single point (4 atoms, 5×5×5 k-mesh, spin-polarised): 12 s on 16 vCPUs (AMD EPYC)", "notes_on_the_results": {"notes": ["Its formation energy is from hcp Ru (space group P6_3/mmc), ω-Ti (space group P6/mmm, ferrimagnetic in the lowest state that our search found in HSE06, unlike the real metal; HSE06 puts this form 38 meV per atom lower than hcp Ti) and Si (space group Fd-3m)."]}}, {"method": "HSE06", "program": "VASP 6.6.1", "values": {"formation energy": -1.167}, "notes_on_the_results": {"notes": ["Its formation energy is from hcp Ru (space group P6_3/mmc), ω-Ti (space group P6/mmm, antiferromagnetic in the lowest state that our search found in HSE06, unlike the real metal; HSE06 puts this form 54 meV per atom lower than hcp Ti) and Si (space group Fd-3m)."]}}, {"method": "HSE06+D3", "program": "our DFT code", "values": {"formation energy": -1.278}, "vCPU_hours": 0.36, "longest_run": "Our DFT code, HSE06+D3 single point (4 atoms, 432 k-points, spin-polarised): 20 s on 16 vCPUs (AMD EPYC)", "notes_on_the_results": {"notes": ["Its formation energy is from hcp Ru (space group P6_3/mmc), ω-Ti (space group P6/mmm, ferrimagnetic in the lowest state that our search found in HSE06+D3, unlike the real metal; HSE06+D3 puts this form 37 meV per atom lower than hcp Ti) and Si (space group Fd-3m)."]}}, {"method": "HSEsol", "program": "our DFT code", "values": {"formation energy": -1.205}, "vCPU_hours": 0.4, "longest_run": "Our DFT code, HSEsol single point (4 atoms, 5×5×5 k-mesh, spin-polarised): 32 s on 16 vCPUs (Intel Xeon)", "notes_on_the_results": {"notes": ["Its formation energy is from hcp Ru (space group P6_3/mmc), ω-Ti (space group P6/mmm, ferrimagnetic in the lowest state that our search found in HSEsol, unlike the real metal; HSEsol puts this form 27 meV per atom lower than hcp Ti) and Si (space group Fd-3m)."]}}, {"method": "PBE0", "program": "our DFT code", "values": {}, "vCPU_hours": 0.33, "longest_run": "Our DFT code, PBE0 single point (4 atoms, 5×5×5 k-mesh, spin-polarised): 14 s on 16 vCPUs (AMD EPYC)"}, {"method": "r²SCAN0", "program": "our DFT code", "values": {}, "vCPU_hours": 0.36, "longest_run": "Our DFT code, r²SCAN0 relaxation (4 atoms, 5×5×5 k-mesh, 4 steps): 32 s on 16 vCPUs (Intel Xeon)"}, {"method": "r²SCANh", "program": "our DFT code", "values": {}, "vCPU_hours": 0.24, "longest_run": "Our DFT code, r²SCANh single point (4 atoms, 5×5×5 k-mesh, spin-polarised): 11 s on 16 vCPUs (AMD EPYC)"}], "the RPA": [{"method": "RPA", "program": "VASP 6.6.1", "structure_from": "r²SCAN", "qualified_as": {"formation energy": "from hcp Ti"}, "uncertainty_of_the_calculation": {"formation energy": 0.03, "cohesive energy": 0.2}, "notes": ["The RPA's orbitals, r²SCAN's and not PBEsol's, were chosen here partly because they matched measured energies and volumes slightly better, in tests that may have included this crystal."], "values": {"formation energy": -0.89, "cohesive energy": 6.44}}]}, "without_a_value": [{"methods": ["AFQMC on cohesion, on r²SCAN in our DFT code"], "why": "Our set-up doesn't run it: It takes no intermetallic compound of Ti, V, Zr or Nb with a metal of groups 8 to 10, since its walk, which has no constraint, lost its mean phase in all nine half-Heusler compounds of those that we tried. That goes by its ground state in r²SCAN, and not by the real crystal."}, {"methods": ["diffusion Monte Carlo on cohesion, on r²SCAN in our DFT code, using Quantum ESPRESSO 7.5 only for DFT steps"], "why": "It gave no result. The calculation failed on Ru₂TiSi in Fm-3m. It has almost no gap in LDA, whose orbitals this tool takes, and the tool is set up only for a clear one."}]}